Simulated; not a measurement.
{"formula": "CaBi2S4", "space_group": "R-3m", "property": "spin–orbit splittings at the band edges", "method": {"name": "r²SCAN with spin–orbit coupling", "program": "dft", "known_error": "In our tests on 11 semiconductors with no atom heavier than tellurium, r²SCAN's split-off energies were typically 5% under the measured ones (in Carrier and Wei, arXiv:cond-mat/0403409), while its gaps are usually too narrow, and its spin splittings have had only one test against measurement (Sakano et al., arXiv:1205.3005)."}, "notes": ["The bands, and so the gap, were made self-consistent with spin–orbit coupling, with no atom moved.", "The crystal has an inversion, which with time reversal keeps every level twofold, so no band's spins are split.", "The remaining notes are on the crystal's structure and ground state.", "Without spin–orbit coupling, the gap in r²SCAN+rVV10 of a compound of Pb, Bi or Po can be far wider than the real one, as it is in PbTe and Bi₂Te₃.", "With spin–orbit coupling a gap in r²SCAN+rVV10 is usually too narrow, so it needn't be nearer the real one than the gap without."], "values": {"r²SCAN_gap_without_the_coupling_eV": 1.56, "r²SCAN_gap_with_the_coupling_eV": 0.86, "valence_top_at": "Γ", "conduction_bottom_at": "Γ", "valence_spin_splitting_meV": 0, "valence_spin_splitting_coefficient_α_eV_Å": 0, "conduction_spin_splitting_meV": 0, "conduction_spin_splitting_coefficient_α_eV_Å": 0}, "structure": {"cell": {"a": 4.021, "c": 38.031}, "sites": [["Ca", "3a", 0, 0, 0], ["Bi", "6c", 0, 0, 0.4258], ["S", "6c", 0, 0, 0.1298], ["S", "6c", 0, 0, 0.291]], "relaxed_in": "r²SCAN+rVV10", "starting_structure": "a guess, made by putting other elements into a structure that a learned potential had relaxed, and scaling its cell"}, "ground_state": {"method": "r²SCAN+rVV10", "program": "dft", "energy_above_hull_meV_per_atom": 38, "magnetic_order": "none"}, "notes_on_the_results": {"notes": ["Without the coupling, neither edge is a threefold level that lies clear of the other bands, so no split-off energy is given."]}, "run_times": {"this_property": ["r²SCAN single point, 2 runs (7 atoms): 5 s (64 k-points) and 7 s (256 k-points) on 4 vCPUs (AMD EPYC).", "r²SCAN single point with band energies, 2 runs (7 atoms, 64 k-points): 6 s (bands at 3 k-points) and 9 s (bands at 48 k-points) on 4 vCPUs (AMD EPYC).", "r²SCAN+SOC single point with band energies (7 atoms, 64 k-points, with a search for the band edges over many further k-points): 8 s on 16 vCPUs (AMD EPYC).", "Together these used 3.9 vCPU-minutes."]}}